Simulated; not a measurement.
{"title": "I• taking H from (*Si)(*SiH)₂SiH, on Si(110), with one H on each top Si atom", "sort": "abstraction by a radical", "process": "chemical etching, by neutral molecules or atoms in a vacuum, with no ions, light or solvent", "equation": "(*Si)(*SiH)₂SiH + I(g) → (*Si)(*SiH)₂Si• + HI(g)", "notation": "A star marks an atom that is bound to the rest of the solid, a dot a dangling bond, and (g) one molecule or atom in the gas.", "surface": "Si(110), with one H on each top Si atom.", "molecules": ["I, iodine atom"], "series": [{"series": "A radical takes an atom from the surface (the surface: Si(110), with one H on each top Si atom; the site: 1; the bond: to H; the atom's end groups: H; the atom's bonds to the solid: 3)", "what_changes": "the etchant", "here": "I"}, {"series": "A radical takes an atom from the surface (the etchant: I; the atom's end groups: H; the atom's bonds to the solid: 3; the kind of bond: an end group's)", "what_changes": "the surface and its site", "here": "Si(110), with one H on each top Si atom; site 1; (*Si)(*SiH)₂SiH; bond to H"}], "method": {"slab": "The slab was cut from the bulk crystal, with 5 atomic layers and an H-capped back. The lowest layer and its H are held. For this record DFT relaxed all but the 24 held atoms of the slab's 84 (Si₆₀H₂₄), in a periodic cell of 11.53 by 10.87 Å at 90° (1.25 nm²) that is 25 Å high. The cell's sides and the held atoms' places were set beforehand, with our DFT code, another plane-wave PAW code.", "dft": "Plane-wave PAW DFT in VASP 6.6.1, with a cutoff of 500 eV, a 2×2 mesh of k-points shifted from Γ by 0.5 and 0.5 of a step, Gaussian smearing of 0.01 eV and a dipole correction. Each gas is one molecule in a box, at the same cutoff. The PAW datasets are VASP's H_GW, I and Si, whose projectors are applied in real space on slabs. Structures were converged on r²SCAN+rVV10's own forces, to 0.03 eV/Å unless a doubt says otherwise, by our optimiser, in which a learned potential only chooses the next point. Each energy is then a single point from a fresh start, with its total moment held at a whole number. Where a closed shell on a slab had orbitals that polarise easily, or a narrow gap, a start with opposed moments was tried too, and a triplet if that won, if the gap was narrow or, in r²SCAN+rVV10, if one atom had filled and empty levels close together. A molecule with a small gap was tried at other total moments. Other methods began from r²SCAN+rVV10's moments, and on a slab kept an open shell's total. The lowest state is given, and that search can miss a lower one. The values in HSE06-D3(BJ), rev-vdW-DF2 and RPBE are such single points on r²SCAN+rVV10's structures, and not those methods' own minima or saddles. RPBE has no dispersion term, so can put a state that dispersion binds, as it does a large adsorbed molecule, far too high. Short launches in RPBE start each run, seed its spins, and print the charges of r²SCAN+rVV10's orbitals, which they then hold still. Their energies and forces, of which VASP can warn, aren't used. HSE06's exact exchange is on VASP's coarser grid (PRECFOCK = Fast), which by an estimate puts about 1% of such cases off by 0.02 to 0.05 eV, or over 10% of a small value.", "search": "Paths were searched with the potential PET-MAD (PET-MAD-S 1.6, learned from r²SCAN without spin), with D3(BJ) added. From 1 choice of reacting atoms it relaxed 96 poses with the bonds half made, tried to climb from 4 of them to saddles, and drove the bonds from 10 other starts, and found 10 paths, repeats included. 2 of the lowest paths were then tried in DFT. The record gives one that runs downhill from the gas if there is one, and otherwise the lowest, preferring those without side reactions. A lower path, or another reaction altogether, may exist. Any barrier between the gas and the path's start wasn't searched for in DFT. Beside those counts, a second search from 21 new starts, with another learned potential, offered DFT no further path. The lowest product was also sought by a second search, from new starts.", "clusters": "A value “on a cluster” is the slab's in HSE06-D3(BJ), plus the named method's less HSE06-D3(BJ)'s on H10ISi4, which is cut from each structure around the reacting atoms, with H on its 7 cut bonds. A gas is its own cluster. Those runs are PySCF's, all-electron and scalar-relativistic (X2C), with density fitting and no counterpoise correction. The functionals are in x2c-TZVPPall with added diffuse functions, and the VV10 and rVV10 terms are evaluated on densities that were converged without them. CCSD(T) is on restricted Hartree–Fock orbitals in x2c-TZVPPall, with a frozen core, and without the empty natural orbitals that MP2 and HSE06 hardly fill. MP2 adds those orbitals and the step to x2c-QZVPPall with diffuse functions, without extrapolating. Whatever the cluster leaves out, such as most of a molecule's binding by dispersion, stays the hybrid's. In six steps of deposition, ωB97M-V's values on a cluster lay a mean 0.07 eV (6%) from its values on the whole slab in our DFT code, mostly binding more, and 0.19 eV (25%) for one adsorption.", "zero_point_terms": "They are harmonic, from the vibrations of 8 atoms at and around the reacting bonds, with all the others held. DFT's are from central differences of 0.03 Å, which soften the turning of an X–H, so that a free H₂'s or HF's reads up to about 200i cm⁻¹. "}, "known_errors": ["For five abstractions of H from silanes and germane by H or Br atoms in the gas, whose measured activation energies are 0.03 to 0.22 eV, r²SCAN+rVV10 and HSE06-D3(BJ) gave no barrier, and CCSD(T) on r²SCAN+rVV10's paths was 67% too low, so all missed our mark. These checks, and any counts of repeated searches, are from calculations in our DFT code, another code. The quickest 26 of 28 steps that were searched afresh in both codes had the same sort of outcome, though in one a search found only a part of the path. Their r²SCAN+rVV10 barriers and other energies differed by a mean 0.018 eV (under 2%), and by at most 0.05 eV but for two reaction energies (0.13 and 0.28 eV), whose searches probably found different products. The other 2 weren't compared.", "In a random 44 steps with a whole barrier, a harder search from another seed moved that by a mean 0.04 eV (3%), and lowered no highest saddle by over 0.05 eV, but in two it found only a barrier 0.3 or 0.5 eV (5 or 48%) higher. Of eight with a partial or stray path, it lowered one by 1.05 eV (75% of those barriers' mean). Of 11 with no barrier, it gave a saddle in one. ", "Energies are electronic ones, extrapolated to no smearing, with no zero-point, thermal or entropy terms and no spin–orbit coupling. They hold for this slab and coverage, and the slab's size wasn't varied for this case."], "doubts": ["Semilocal DFT spreads an unpaired electron too widely, which usually lowers a radical's barriers, and can remove them.", "Spin–orbit coupling is left out. It lowers a free halogen atom more than a bound one, so energies from the gas are too low, slightly for Cl and most for I.", "Some of these results are doubtful; see the notes after them."], "reacting_bonds": {"mechanism_searched": "The radical takes H from Si, and leaves with it.", "site_and_mechanism": "directly", "bonds_to_form": ["I85–H73"], "bonds_to_break": ["Si49–H73"]}, "outcome": "No saddle was found. The atoms were dragged into the product's bonding, and fell out of it when they were let go. So as far as it was followed, the step needs only the rise to the products apart. The rest of the way to the gas wasn't calculated.", "values": [{"quantity": "rise with no saddle", "definition": "The energy of the products apart less that of the path's start. r²SCAN+rVV10 found no saddle on the way. The other methods didn't test for one.", "eV": {"r²SCAN+rVV10": 0.56, "CCSD(T) on a cluster": 0.47, "HSE06-D3(BJ)": 0.58, "rev-vdW-DF2": 0.63, "RPBE": 0.23, "ωB97M-V on a cluster": 0.55}, "agreement": "The slab's 3 methods with dispersion span 0.07 eV, or 12% of r²SCAN+rVV10's value.", "zero_point_term_to_add_eV": {"r²SCAN+rVV10": -0.01}}, {"quantity": "adsorption energy", "definition": "The energy of the path's start less that of the reactants apart. It's negative where the gas binds, before it reacts. Only places near the reacting sites were searched.", "eV": {"r²SCAN+rVV10": -0.5, "CCSD(T) on a cluster": -0.3, "HSE06-D3(BJ)": -0.55, "rev-vdW-DF2": -0.61, "RPBE": -0.22, "ωB97M-V on a cluster": -0.3}, "agreement": "The slab's 3 methods with dispersion agree on the sign, and span 0.11 eV, or 22% of r²SCAN+rVV10's value. RPBE, without dispersion, has the same sign as r²SCAN+rVV10.", "zero_point_term_to_add_eV": {"r²SCAN+rVV10": -0.05}}, {"quantity": "reaction energy", "definition": "The energy of the products apart less that of the reactants apart. It's negative where the step releases energy. The surface after was relaxed from this path's end, and may not be in its lowest form.", "eV": {"r²SCAN+rVV10": 0.07, "CCSD(T) on a cluster": 0.17, "HSE06-D3(BJ)": 0.03, "rev-vdW-DF2": 0.02, "RPBE": 0.01, "ωB97M-V on a cluster": 0.25}, "agreement": "The slab's 3 methods with dispersion agree on the sign, and span 0.05 eV.", "zero_point_term_to_add_eV": {"r²SCAN+rVV10": -0.07}}], "notes": ["A separate search over sites and conformers found no product of this equation alone that lies more than 0.05 eV below this path's."], "states": {"about": "All of these are r²SCAN+rVV10's, unless a key names another method. An atom's number is its place in the cell, and a bonded neighbour is any atom within about 1.3 times the sum of the covalent radii, which at a saddle can be a mere contact. Energies count from the surface before the step, with any arriving gas far away. Stiff vibrations are the harmonic ones above 1300 cm⁻¹, of the atoms around the reacting bonds alone. An atom's moment is that within its Voronoi cell. A slab's gap and edges are those of the whole thin slab at its k-points, surface states and underside included, so they aren't the material's own. Those points omit Γ, so they can overstate even the slab's gap, and serve only to compare states. Where a molecule has no bound empty level, its LUMO is a state of its box. The dipole is the whole cell's, and is positive where its positive end is on top. Bader's charges are left out where their basins were doubtful, and on a slab with covalent bonds between like atoms, where their signs can mislead. Hirshfeld's are on another scale, and are usually several times smaller. ", "in_order": [{"state": "the surface before the step", "is": "a minimum", "lengths_Å": {"Si49–H73": 1.49}, "stiff_vibrations_per_cm": [2145, 2145, 2150], "bonded_neighbours_Å": {"Si49": "H73 1.49, Si56 2.34, Si58 2.34, Si46 2.35", "H73": "Si49 1.49"}, "hirshfeld_charges_e": {"Si49": 0.07, "H73": -0.07}, "gap_eV": {"r²SCAN+rVV10": 2.07, "HSE06-D3(BJ)": 2.51}, "band_edges_from_the_vacuum_eV": {"r²SCAN+rVV10": {"highest_filled": -5.31, "lowest_empty": -3.23}, "HSE06-D3(BJ)": {"highest_filled": -5.54, "lowest_empty": -3.03}}, "dipole_e_Å": 0.0}, {"state": "the arriving gas", "is": "an atom of I", "bonded_neighbours_Å": {"I85": "none"}, "hirshfeld_charges_e": {"I85": 0.0}, "moments_muB": {"molecule": 1.0, "I85": 1.0}}, {"state": "the path's start", "is": "a minimum", "energy_eV": -0.5, "lengths_Å": {"I85–H73": 2.05, "Si49–H73": 1.59}, "stiff_vibrations_per_cm": [1369, 2156, 2158], "bonded_neighbours_Å": {"Si49": "H73 1.59, Si58 2.33, Si56 2.33, Si46 2.34", "H73": "Si49 1.59, I85 2.05", "I85": "H73 2.05"}, "hirshfeld_charges_e": {"Si49": 0.06, "H73": -0.06, "I85": -0.08}, "moments_muB": {"cell": 1.0, "I85": 0.54, "H73": 0.16, "Si49": 0.13}, "gap_eV": {"r²SCAN+rVV10": 0.62, "HSE06-D3(BJ)": 1.04}, "dipole_e_Å": -0.36}, {"state": "the path's end", "is": "no minimum, but the point to which the atoms were dragged", "energy_eV": -0.08, "lengths_Å": {"I85–H73": 1.62, "Si49–H73": 3.21}}, {"state": "the surface after the step", "is": "a minimum", "stiff_vibrations_per_cm": [2150, 2152], "bonded_neighbours_Å": {"Si49": "Si58 2.33, Si56 2.33, Si46 2.33"}, "hirshfeld_charges_e": {"Si49": 0.02}, "moments_muB": {"cell": 1.0, "Si49": 0.66}, "gap_eV": {"r²SCAN+rVV10": 1.21, "HSE06-D3(BJ)": 1.57}, "band_edges_from_the_vacuum_eV": {"r²SCAN+rVV10": {"highest_filled": -5.07, "lowest_empty": -3.86}, "HSE06-D3(BJ)": {"highest_filled": -5.28, "lowest_empty": -3.71}}, "dipole_e_Å": -0.01}, {"state": "the leaving gas", "is": "a molecule of HI", "lengths_Å": {"I85–H73": 1.61}, "stiff_vibrations_per_cm": [2343], "bonded_neighbours_Å": {"H73": "I85 1.61", "I85": "H73 1.61"}, "hirshfeld_charges_e": {"H73": 0.04, "I85": -0.04}, "homo_lumo_gap_eV": {"r²SCAN+rVV10": 5.61, "HSE06-D3(BJ)": 6.2}}]}, "structures": {"about": "Positions in Å of the reacting groups and the atoms that hold them, with the vacuum along +z. The minima and saddles are r²SCAN+rVV10's. The slab is periodic in its plane, so two bonded atoms may be printed a cell apart.", "the path's start": "Si46 5.77 2.70 12.94; Si49 5.77 4.14 14.78; Si56 3.83 5.44 14.87; Si58 7.70 5.44 14.87; H73 5.76 3.24 16.10; I85 5.67 2.75 18.09", "the surface after the step": "Si46 5.77 2.71 12.96; Si49 5.76 4.12 14.81; Si56 3.84 5.43 14.87; Si58 7.69 5.43 14.87"}, "notes_on_the_results": {"doubts": ["One of the potential's lowest adsorbed complexes reacted as DFT relaxed it, by this step or another, so there may be a way with no barrier."]}, "run_times": ["search for the step's paths with the learned potential PET-MAD and D3(BJ) (85 atoms): 773 s on 16 vCPUs (AMD EPYC).", "starts for a second search with the learned potential PET-MAD and D3(BJ) (85 atoms): 148 s on 8 vCPUs (AMD EPYC).", "searches for saddles and their ends with a learned potential, and not DFT (85 atoms): 14 s on one shared H100.", "search for the lowest product with the learned potential PET-MAD and D3(BJ) (85 atoms): 95 s on 16 vCPUs (AMD EPYC).", "first guesses at the step's saddles with the learned potential PET-MAD and D3(BJ) (85 atoms): 158 s on 16 vCPUs (AMD EPYC).", "relaxations with a learned potential, and not DFT (83 atoms): 5 s on one shared H100.", "checks of the proposed structures with the learned potential PET-MAD and D3(BJ) (85 atoms): 19 s on 8 vCPUs (AMD EPYC).", "single points of a molecule or a capped cluster in HSE06-D3(BJ), ωB97M-V, r²SCAN+rVV10, in a triple-zeta basis, in PySCF, 5 runs (1 to 15 atoms): 11 to 276 s each on 8 vCPUs (AMD EPYC, Intel Xeon).", "CCSD(T) of a molecule or a capped cluster in a triple-zeta basis, with MP2 in a quadruple-zeta one, in PySCF, 3 runs (1 to 14 atoms): 11 to 57 s each on 8 vCPUs (AMD EPYC, Intel Xeon).", "CCSD(T) of a molecule or a capped cluster in a triple-zeta basis, with MP2 in a quadruple-zeta one, in PySCF, 2 runs (13 to 15 atoms): 136 to 1,039 s each on 16 vCPUs (AMD EPYC, Intel Xeon)."]}